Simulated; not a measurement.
{"formula": "AgAuAl2Te4", "space_group": "I-4", "property": "refractive index and optical absorption", "method": {"name": "r²SCAN+rVV10 by independent particles, moved to HSE06's gap, without excitons, local fields, phonons or spin–orbit coupling", "program": "dft", "known_error": "In our tests on 54 crystals with direct gaps over 1.2 eV, it missed the refractive index measured below the gap by 3% on average, while Abbe numbers were about a quarter too high, and absorption near the edge was often only half the measured."}, "notes": ["If p, d or f levels of Au and Te form a band edge, spin–orbit coupling mixes them, which can shrink the spread between polarisations.", "The onsets share the error of HSE06's gap. In our tests on 80 compounds of Cu or Ag, HSE06 missed the measured gap by 0.35 eV on average, and was usually too narrow.", "The remaining notes are on the crystal's structure and ground state.", "r²SCAN+rVV10 puts Cu's and Ag's filled d levels too high, so such a compound's gap is typically 0.6 to 1.1 eV too narrow, and can close.", "With spin–orbit coupling a gap in r²SCAN+rVV10 is usually too narrow, so it needn't be nearer the real one than the gap without."], "caution": "Some of these results are doubtful; see the notes after them.", "values": {"refractive_index_at_long_wavelengths": 2.91, "electronic_permittivity": 8.44, "refractive_index_at_589_nm": 3.37, "refractive_index_at_589_nm_by_polarisation": {"across c": 3.4, "along c": 3.32}, "birefringence_at_long_wavelengths": 0.042, "birefringence_at_589_nm": 0.08, "abbe_number": null, "onset_of_direct_absorption_at_1_per_μm_eV": 1.79, "onset_above_band_gap_eV": 0.18, "onset_of_direct_absorption_at_10_per_μm_eV": 2.63, "direct_absorption_at_589_nm_per_μm": 3.5, "efficiency_of_an_ideal_solar_cell_0.5_μm_thick_by_direct_absorption_percent": 25.3}, "structure": {"cell": {"a": 6.285, "c": 12.105}, "sites": [["Ag", "2a", 0, 0, 0], ["Au", "2c", 0, 0.5, 0.25], ["Al", "2b", 0, 0, 0.5], ["Al", "2d", 0, 0.5, 0.75], ["Te", "8g", 0.2333, 0.2481, 0.6259]], "relaxed_in": "r²SCAN+rVV10", "starting_structure": "a calculated one from the Open Quantum Materials Database"}, "ground_state": {"method": "r²SCAN+rVV10", "program": "dft", "energy_above_hull_meV_per_atom": 26, "magnetic_order": "none"}, "notes_on_the_results": {"notes": ["Every transition is moved up by 0.43 eV, which makes the least direct gap 1.61 eV, as in HSE06. That is also its band gap.", "The transition across r²SCAN+rVV10's least direct gap, at Γ, is allowed: its Kane energy 2|p|²/m is 3.08 eV, as a mean over polarisations (0.00 across c and 9.3 along c).", "Some polarisation reaches 1 per μm at 1.65 eV, and at 1.83 eV all of them do, a spread of 0.17 eV. By axis, it is first reached at 1.83 eV across c and 1.65 eV along c.", "Up to 9 eV, the mean ε₂, smoothed, has peaks of 9.3 at 3.0 eV and 12 at 4.2 eV.", "Light of 589 nm lies above the direct gap, so the index there is the real part of a complex one, which we haven't tested and which can change fast with the wavelength. The mean index rises by 0.3964 from 656 to 486 nm, for an Abbe number of 6.0, which doesn't count, since the crystal absorbs at or near those wavelengths.", "Sunlight (AM1.5G) offers 25.2 mA/cm² above the band gap of 1.61 eV, of which a film 500 nm thick on a mirror, with no reflection at its front, absorbs 21.0. With only the radiative loss of a perfect absorber with that gap, a film's efficiency would be 25.3%.", "Spin–orbit coupling, which is left out, narrows the least direct gap by 0.19 eV, and may move the onsets by as much. The absorption at 589 nm could then be much stronger."]}, "run_times": {"this_property": ["HSE06 single point with band energies (8 atoms, 75 k-points, bands at 2 k-points): 32 s on 16 vCPUs (AMD EPYC).", "r²SCAN+rVV10 single point with independent-particle optics, 2 runs (8 atoms, 75 k-points): 37 s (1 k-point for the optics, 14 empty bands) and 2.8 min (43 empty bands) on 4 vCPUs (AMD EPYC).", "Together these used 22 vCPU-minutes."]}}